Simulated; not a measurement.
{"formula": "NbSe3", "space_group": "P2_1/m", "property": "stiffness", "units": {"bulk modulus": "GPa", "isotropic shear modulus": "GPa", "isotropic Young's modulus": "GPa", "elastic constant C₁₁": "GPa", "elastic constant C₁₂": "GPa", "elastic constant C₁₃": "GPa", "elastic constant C₃₃": "GPa", "elastic constant C₄₄": "GPa", "elastic constant C₆₆": "GPa"}, "notes": ["The starting structure is a measured one from the Crystallography Open Database, with 24 atoms in the primitive cell.", "Each ground state has the lowest of a few collinear magnetic orders, which needn't be the real crystal's.", "A method without structure_from relaxed the crystal itself. Its time sums all of its runs on this crystal, with any search of magnetic orders. A method with structure_from starts from that ground state, whose runs its time leaves out, and so does one with relaxed_again_from, which then relaxes the crystal by its own method. Runs on elements and free atoms, which many crystals share, are mostly left out too. Machines differ, so like runs' times can differ severalfold. K-points are counted before symmetry."], "notes_on_several_methods": [{"methods": ["HSE06+D3", "HSE06+D3, Hill's mean", "HSE06+D3, Reuss's bound, as under hydrostatic pressure", "HSEsol", "HSEsol, Hill's mean", "HSEsol, Reuss's bound, as under hydrostatic pressure", "PBE0", "PBE0, Hill's mean", "PBE0, Reuss's bound, as under hydrostatic pressure", "r²SCAN0", "r²SCAN0, Hill's mean", "r²SCAN0, Reuss's bound, as under hydrostatic pressure", "r²SCANh", "r²SCANh, Hill's mean", "r²SCANh, Reuss's bound, as under hydrostatic pressure"], "note": "Those differ slightly, which adds to the error of any difference between the runs, and can by itself fail a check."}, {"methods": ["HSEsol", "HSEsol, Hill's mean", "HSEsol, Reuss's bound, as under hydrostatic pressure", "PBE0", "PBE0, Hill's mean", "PBE0, Reuss's bound, as under hydrostatic pressure", "r²SCAN0", "r²SCAN0, Hill's mean", "r²SCAN0, Reuss's bound, as under hydrostatic pressure", "r²SCANh", "r²SCANh, Hill's mean", "r²SCANh, Reuss's bound, as under hydrostatic pressure"], "note": "A hybrid's shear constants of a metal may be far from converged on this k-mesh, and any instability may be the mesh's. In one test in PBE0, C₁₁ − C₁₂ ran from −29 to +86 GPa over five meshes."}, {"methods": ["PBE0", "PBE0, Hill's mean", "PBE0, Reuss's bound, as under hydrostatic pressure", "r²SCAN0", "r²SCAN0, Hill's mean", "r²SCAN0, Reuss's bound, as under hydrostatic pressure", "r²SCANh", "r²SCANh, Hill's mean", "r²SCANh, Reuss's bound, as under hydrostatic pressure"], "note": "With unscreened exchange a metal's shear constants may be further off."}], "caution": "Some of these results are doubtful; see the notes after them.", "calculated": {"the local density approximation": [{"method": "LDA", "program": "our DFT code", "structure_from": "LDA", "calculation": "small strains", "values": {"isotropic shear modulus": 26.9, "isotropic Young's modulus": 68.7, "isotropic Poisson's ratio": 0.275, "elastic constant C₁₁": 60.8, "elastic constant C₁₂": 21.5, "elastic constant C₁₃": 34.0, "elastic constant C₃₃": 115, "elastic constant C₄₄": 35.8, "elastic constant C₆₆": 17.6}, "details": {"elastic constant C₁₁": "with a, b and c as the axes of 9.87, 3.43 and 15.26 Å, x along a and y in the plane of a and b", "elastic constant C₁₂": "with a, b and c as the axes of 9.87, 3.43 and 15.26 Å, x along a and y in the plane of a and b", "elastic constant C₁₃": "with a, b and c as the axes of 9.87, 3.43 and 15.26 Å, x along a and y in the plane of a and b", "elastic constant C₃₃": "with a, b and c as the axes of 9.87, 3.43 and 15.26 Å, x along a and y in the plane of a and b", "elastic constant C₄₄": "with a, b and c as the axes of 9.87, 3.43 and 15.26 Å, x along a and y in the plane of a and b", "elastic constant C₆₆": "with a, b and c as the axes of 9.87, 3.43 and 15.26 Å, x along a and y in the plane of a and b"}, "vCPU_hours": 57, "longest_run": "Our DFT code, LDA relaxation in a fixed cell for the elastic constants (24 atoms, 360 k-points, 8 steps): 28 min on 16 vCPUs (Intel Xeon)", "time_is_shared_with": ["LDA, Hill's mean", "LDA, Reuss's bound, as under hydrostatic pressure"]}, {"method": "LDA, Hill's mean", "program": "our DFT code", "structure_from": "LDA", "calculation": "small strains", "values": {"bulk modulus": 51.0}, "vCPU_hours": 57, "longest_run": "Our DFT code, LDA relaxation in a fixed cell for the elastic constants (24 atoms, 360 k-points, 8 steps): 28 min on 16 vCPUs (Intel Xeon)", "time_is_shared_with": ["LDA, Reuss's bound, as under hydrostatic pressure", "LDA"]}, {"method": "LDA, Reuss's bound, as under hydrostatic pressure", "program": "our DFT code", "structure_from": "LDA", "calculation": "small strains", "values": {"bulk modulus": 46.1}, "vCPU_hours": 57, "longest_run": "Our DFT code, LDA relaxation in a fixed cell for the elastic constants (24 atoms, 360 k-points, 8 steps): 28 min on 16 vCPUs (Intel Xeon)", "time_is_shared_with": ["LDA, Hill's mean", "LDA"]}], "GGAs": [{"method": "AM05", "program": "VASP 6.6.1", "structure_from": "AM05", "calculation": "small strains", "values": {"isotropic shear modulus": 12.3, "isotropic Young's modulus": 29.6, "isotropic Poisson's ratio": 0.2, "elastic constant C₁₁": 4.5, "elastic constant C₁₂": 2.8, "elastic constant C₁₃": 9.1, "elastic constant C₃₃": 79.0, "elastic constant C₄₄": 31.0, "elastic constant C₆₆": 4.8}, "details": {"elastic constant C₁₁": "with a, b and c as the axes of 10.66, 3.45 and 15.87 Å, x along a and y in the plane of a and b", "elastic constant C₁₂": "with a, b and c as the axes of 10.66, 3.45 and 15.87 Å, x along a and y in the plane of a and b", "elastic constant C₁₃": "with a, b and c as the axes of 10.66, 3.45 and 15.87 Å, x along a and y in the plane of a and b", "elastic constant C₃₃": "with a, b and c as the axes of 10.66, 3.45 and 15.87 Å, x along a and y in the plane of a and b", "elastic constant C₄₄": "with a, b and c as the axes of 10.66, 3.45 and 15.87 Å, x along a and y in the plane of a and b", "elastic constant C₆₆": "with a, b and c as the axes of 10.66, 3.45 and 15.87 Å, x along a and y in the plane of a and b"}}, {"method": "AM05, Hill's mean", "program": "VASP 6.6.1", "structure_from": "AM05", "calculation": "small strains", "values": {"bulk modulus": 16.4}}, {"method": "AM05, Reuss's bound, as under hydrostatic pressure", "program": "VASP 6.6.1", "structure_from": "AM05", "calculation": "small strains", "values": {"bulk modulus": 3.03}}, {"method": "BLYP", "program": "our DFT code", "structure_from": "BLYP", "calculation": "small strains", "qualified_as": {"elastic constant C₁₁": "from a calculation that gave no moduli", "elastic constant C₁₂": "from a calculation that gave no moduli", "elastic constant C₁₃": "from a calculation that gave no moduli", "elastic constant C₃₃": "from a calculation that gave no moduli", "elastic constant C₄₄": "from a calculation that gave no moduli", "elastic constant C₆₆": "from a calculation that gave no moduli"}, "caution": "Some of these results are doubtful; see the notes after them.", "values": {"elastic constant C₁₁": 0.3, "elastic constant C₁₂": 0.8, "elastic constant C₁₃": 2.4, "elastic constant C₃₃": 19.4, "elastic constant C₄₄": 12.3, "elastic constant C₆₆": 1.5}, "details": {"elastic constant C₁₁": "with a, b and c as the axes of 18.79, 3.60 and 20.47 Å, x along a and y in the plane of a and b", "elastic constant C₁₂": "with a, b and c as the axes of 18.79, 3.60 and 20.47 Å, x along a and y in the plane of a and b", "elastic constant C₁₃": "with a, b and c as the axes of 18.79, 3.60 and 20.47 Å, x along a and y in the plane of a and b", "elastic constant C₃₃": "with a, b and c as the axes of 18.79, 3.60 and 20.47 Å, x along a and y in the plane of a and b", "elastic constant C₄₄": "with a, b and c as the axes of 18.79, 3.60 and 20.47 Å, x along a and y in the plane of a and b", "elastic constant C₆₆": "with a, b and c as the axes of 18.79, 3.60 and 20.47 Å, x along a and y in the plane of a and b"}, "vCPU_hours": 25, "longest_run": "Our DFT code, BLYP relaxation in a fixed cell for the elastic constants (24 atoms, 180 k-points, cell with vacuum, 10 steps): 16 min on 16 vCPUs (AMD EPYC)", "notes_on_the_results": {"notes": ["Its relaxation moved far from the starting structure, so its bonding may differ from the real crystal's.", "Its layers, chains or molecules are all but unbound in this functional, so its volume probably depends on where the relaxation stopped."]}}, {"method": "PBE", "program": "our DFT code", "structure_from": "PBE", "calculation": "small strains", "values": {"isotropic shear modulus": 11.3, "isotropic Young's modulus": 27.7, "isotropic Poisson's ratio": 0.231, "elastic constant C₁₁": 7.3, "elastic constant C₁₂": 3.6, "elastic constant C₁₃": 9.3, "elastic constant C₃₃": 64.3, "elastic constant C₄₄": 27.2, "elastic constant C₆₆": 4.3}, "details": {"elastic constant C₁₁": "with a, b and c as the axes of 10.83, 3.51 and 16.08 Å, x along a and y in the plane of a and b", "elastic constant C₁₂": "with a, b and c as the axes of 10.83, 3.51 and 16.08 Å, x along a and y in the plane of a and b", "elastic constant C₁₃": "with a, b and c as the axes of 10.83, 3.51 and 16.08 Å, x along a and y in the plane of a and b", "elastic constant C₃₃": "with a, b and c as the axes of 10.83, 3.51 and 16.08 Å, x along a and y in the plane of a and b", "elastic constant C₄₄": "with a, b and c as the axes of 10.83, 3.51 and 16.08 Å, x along a and y in the plane of a and b", "elastic constant C₆₆": "with a, b and c as the axes of 10.83, 3.51 and 16.08 Å, x along a and y in the plane of a and b"}, "vCPU_hours": 55, "longest_run": "Our DFT code, PBE relaxation in a fixed cell for the elastic constants (24 atoms, 300 k-points, 11 steps): 41 min on 16 vCPUs (Intel Xeon)", "time_is_shared_with": ["PBE, Hill's mean", "PBE, Reuss's bound, as under hydrostatic pressure"]}, {"method": "PBE, Hill's mean", "program": "our DFT code", "structure_from": "PBE", "calculation": "small strains", "values": {"bulk modulus": 17.2}, "vCPU_hours": 55, "longest_run": "Our DFT code, PBE relaxation in a fixed cell for the elastic constants (24 atoms, 300 k-points, 11 steps): 41 min on 16 vCPUs (Intel Xeon)", "time_is_shared_with": ["PBE, Reuss's bound, as under hydrostatic pressure", "PBE"]}, {"method": "PBE, Reuss's bound, as under hydrostatic pressure", "program": "our DFT code", "structure_from": "PBE", "calculation": "small strains", "values": {"bulk modulus": 6.32}, "vCPU_hours": 55, "longest_run": "Our DFT code, PBE relaxation in a fixed cell for the elastic constants (24 atoms, 300 k-points, 11 steps): 41 min on 16 vCPUs (Intel Xeon)", "time_is_shared_with": ["PBE, Hill's mean", "PBE"]}, {"method": "PBEsol", "program": "our DFT code", "structure_from": "PBEsol", "calculation": "small strains", "values": {"isotropic shear modulus": 21.8, "isotropic Young's modulus": 54.9, "isotropic Poisson's ratio": 0.257, "elastic constant C₁₁": 38.7, "elastic constant C₁₂": 13.6, "elastic constant C₁₃": 23.1, "elastic constant C₃₃": 98.3, "elastic constant C₄₄": 33.2, "elastic constant C₆₆": 12.7}, "details": {"elastic constant C₁₁": "with a, b and c as the axes of 10.07, 3.45 and 15.47 Å, x along a and y in the plane of a and b", "elastic constant C₁₂": "with a, b and c as the axes of 10.07, 3.45 and 15.47 Å, x along a and y in the plane of a and b", "elastic constant C₁₃": "with a, b and c as the axes of 10.07, 3.45 and 15.47 Å, x along a and y in the plane of a and b", "elastic constant C₃₃": "with a, b and c as the axes of 10.07, 3.45 and 15.47 Å, x along a and y in the plane of a and b", "elastic constant C₄₄": "with a, b and c as the axes of 10.07, 3.45 and 15.47 Å, x along a and y in the plane of a and b", "elastic constant C₆₆": "with a, b and c as the axes of 10.07, 3.45 and 15.47 Å, x along a and y in the plane of a and b"}, "vCPU_hours": 42, "longest_run": "Our DFT code, PBEsol relaxation in a fixed cell for the elastic constants (24 atoms, 360 k-points, 7 steps): 16 min on 16 vCPUs (Intel Xeon)", "time_is_shared_with": ["PBEsol, Hill's mean", "PBEsol, Reuss's bound, as under hydrostatic pressure"]}, {"method": "PBEsol, Hill's mean", "program": "our DFT code", "structure_from": "PBEsol", "calculation": "small strains", "values": {"bulk modulus": 37.7}, "vCPU_hours": 42, "longest_run": "Our DFT code, PBEsol relaxation in a fixed cell for the elastic constants (24 atoms, 360 k-points, 7 steps): 16 min on 16 vCPUs (Intel Xeon)", "time_is_shared_with": ["PBEsol, Reuss's bound, as under hydrostatic pressure", "PBEsol"]}, {"method": "PBEsol, Reuss's bound, as under hydrostatic pressure", "program": "our DFT code", "structure_from": "PBEsol", "calculation": "small strains", "values": {"bulk modulus": 30.6}, "vCPU_hours": 42, "longest_run": "Our DFT code, PBEsol relaxation in a fixed cell for the elastic constants (24 atoms, 360 k-points, 7 steps): 16 min on 16 vCPUs (Intel Xeon)", "time_is_shared_with": ["PBEsol, Hill's mean", "PBEsol"]}, {"method": "revPBE", "program": "our DFT code", "structure_from": "revPBE", "calculation": "small strains", "qualified_as": {"elastic constant C₁₁": "from a calculation that gave no moduli", "elastic constant C₁₂": "from a calculation that gave no moduli", "elastic constant C₁₃": "from a calculation that gave no moduli", "elastic constant C₃₃": "from a calculation that gave no moduli", "elastic constant C₄₄": "from a calculation that gave no moduli", "elastic constant C₆₆": "from a calculation that gave no moduli"}, "caution": "Some of these results are doubtful; see the notes after them.", "values": {"elastic constant C₁₁": 1.0, "elastic constant C₁₂": 1.3, "elastic constant C₁₃": 5.2, "elastic constant C₃₃": 39.6, "elastic constant C₄₄": 20.3, "elastic constant C₆₆": 2.7}, "details": {"elastic constant C₁₁": "with a, b and c as the axes of 13.28, 3.53 and 17.00 Å, x along a and y in the plane of a and b", "elastic constant C₁₂": "with a, b and c as the axes of 13.28, 3.53 and 17.00 Å, x along a and y in the plane of a and b", "elastic constant C₁₃": "with a, b and c as the axes of 13.28, 3.53 and 17.00 Å, x along a and y in the plane of a and b", "elastic constant C₃₃": "with a, b and c as the axes of 13.28, 3.53 and 17.00 Å, x along a and y in the plane of a and b", "elastic constant C₄₄": "with a, b and c as the axes of 13.28, 3.53 and 17.00 Å, x along a and y in the plane of a and b", "elastic constant C₆₆": "with a, b and c as the axes of 13.28, 3.53 and 17.00 Å, x along a and y in the plane of a and b"}, "vCPU_hours": 19, "longest_run": "Our DFT code, revPBE relaxation in a fixed cell for the elastic constants (24 atoms, 240 k-points, 8 steps): 13 min on 16 vCPUs (AMD EPYC)", "notes_on_the_results": {"notes": ["Its relaxation moved far from the starting structure, so its bonding may differ from the real crystal's.", "Its layers, chains or molecules are all but unbound in this functional, so its volume probably depends on where the relaxation stopped."]}}, {"method": "RPBE", "program": "our DFT code", "structure_from": "RPBE", "calculation": "small strains", "qualified_as": {"elastic constant C₁₁": "from a calculation that gave no moduli", "elastic constant C₁₂": "from a calculation that gave no moduli", "elastic constant C₁₃": "from a calculation that gave no moduli", "elastic constant C₃₃": "from a calculation that gave no moduli", "elastic constant C₄₄": "from a calculation that gave no moduli", "elastic constant C₆₆": "from a calculation that gave no moduli"}, "caution": "Some of these results are doubtful; see the notes after them.", "values": {"elastic constant C₁₁": 2.0, "elastic constant C₁₂": 1.6, "elastic constant C₁₃": 5.1, "elastic constant C₃₃": 39.4, "elastic constant C₄₄": 21.2, "elastic constant C₆₆": 2.5}, "details": {"elastic constant C₁₁": "with a, b and c as the axes of 12.45, 3.54 and 16.88 Å, x along a and y in the plane of a and b", "elastic constant C₁₂": "with a, b and c as the axes of 12.45, 3.54 and 16.88 Å, x along a and y in the plane of a and b", "elastic constant C₁₃": "with a, b and c as the axes of 12.45, 3.54 and 16.88 Å, x along a and y in the plane of a and b", "elastic constant C₃₃": "with a, b and c as the axes of 12.45, 3.54 and 16.88 Å, x along a and y in the plane of a and b", "elastic constant C₄₄": "with a, b and c as the axes of 12.45, 3.54 and 16.88 Å, x along a and y in the plane of a and b", "elastic constant C₆₆": "with a, b and c as the axes of 12.45, 3.54 and 16.88 Å, x along a and y in the plane of a and b"}, "vCPU_hours": 37, "longest_run": "Our DFT code, RPBE relaxation in a fixed cell for the elastic constants (24 atoms, 300 k-points, 9 steps): 52 min on 16 vCPUs (Intel Xeon)", "notes_on_the_results": {"notes": ["Its relaxation moved far from the starting structure, so its bonding may differ from the real crystal's.", "Its layers, chains or molecules are all but unbound in this functional, so its volume probably depends on where the relaxation stopped."]}}], "GGAs with dispersion forces": [{"method": "BEEF-vdW", "program": "VASP 6.6.1", "structure_from": "BEEF-vdW", "calculation": "small strains", "values": {"isotropic shear modulus": 16.0, "isotropic Young's modulus": 39.2, "isotropic Poisson's ratio": 0.227, "elastic constant C₁₁": 20.3, "elastic constant C₁₂": 6.6, "elastic constant C₁₃": 11.9, "elastic constant C₃₃": 61.7, "elastic constant C₄₄": 26.6, "elastic constant C₆₆": 8.6}, "details": {"elastic constant C₁₁": "with a, b and c as the axes of 10.52, 3.52 and 16.04 Å, x along a and y in the plane of a and b", "elastic constant C₁₂": "with a, b and c as the axes of 10.52, 3.52 and 16.04 Å, x along a and y in the plane of a and b", "elastic constant C₁₃": "with a, b and c as the axes of 10.52, 3.52 and 16.04 Å, x along a and y in the plane of a and b", "elastic constant C₃₃": "with a, b and c as the axes of 10.52, 3.52 and 16.04 Å, x along a and y in the plane of a and b", "elastic constant C₄₄": "with a, b and c as the axes of 10.52, 3.52 and 16.04 Å, x along a and y in the plane of a and b", "elastic constant C₆₆": "with a, b and c as the axes of 10.52, 3.52 and 16.04 Å, x along a and y in the plane of a and b"}}, {"method": "BEEF-vdW, Hill's mean", "program": "VASP 6.6.1", "structure_from": "BEEF-vdW", "calculation": "small strains", "values": {"bulk modulus": 23.9}}, {"method": "BEEF-vdW, Reuss's bound, as under hydrostatic pressure", "program": "VASP 6.6.1", "structure_from": "BEEF-vdW", "calculation": "small strains", "values": {"bulk modulus": 16.9}}, {"method": "optB86b-vdW", "program": "VASP 6.6.1", "structure_from": "optB86b-vdW", "calculation": "small strains", "values": {"isotropic shear modulus": 25.7, "isotropic Young's modulus": 64.8, "isotropic Poisson's ratio": 0.262, "elastic constant C₁₁": 55.3, "elastic constant C₁₂": 19.1, "elastic constant C₁₃": 28.3, "elastic constant C₃₃": 97.2, "elastic constant C₄₄": 32.0, "elastic constant C₆₆": 18.2}, "details": {"elastic constant C₁₁": "with a, b and c as the axes of 10.07, 3.48 and 15.58 Å, x along a and y in the plane of a and b", "elastic constant C₁₂": "with a, b and c as the axes of 10.07, 3.48 and 15.58 Å, x along a and y in the plane of a and b", "elastic constant C₁₃": "with a, b and c as the axes of 10.07, 3.48 and 15.58 Å, x along a and y in the plane of a and b", "elastic constant C₃₃": "with a, b and c as the axes of 10.07, 3.48 and 15.58 Å, x along a and y in the plane of a and b", "elastic constant C₄₄": "with a, b and c as the axes of 10.07, 3.48 and 15.58 Å, x along a and y in the plane of a and b", "elastic constant C₆₆": "with a, b and c as the axes of 10.07, 3.48 and 15.58 Å, x along a and y in the plane of a and b"}}, {"method": "optB86b-vdW, Hill's mean", "program": "VASP 6.6.1", "structure_from": "optB86b-vdW", "calculation": "small strains", "values": {"bulk modulus": 45.3}}, {"method": "optB86b-vdW, Reuss's bound, as under hydrostatic pressure", "program": "VASP 6.6.1", "structure_from": "optB86b-vdW", "calculation": "small strains", "values": {"bulk modulus": 41.3}}, {"method": "optB88-vdW", "program": "VASP 6.6.1", "structure_from": "optB88-vdW", "calculation": "small strains", "values": {"isotropic shear modulus": 23.7, "isotropic Young's modulus": 60.0, "isotropic Poisson's ratio": 0.268, "elastic constant C₁₁": 52.0, "elastic constant C₁₂": 18.3, "elastic constant C₁₃": 27.2, "elastic constant C₃₃": 87.6, "elastic constant C₄₄": 29.9, "elastic constant C₆₆": 16.4}, "details": {"elastic constant C₁₁": "with a, b and c as the axes of 10.16, 3.51 and 15.71 Å, x along a and y in the plane of a and b", "elastic constant C₁₂": "with a, b and c as the axes of 10.16, 3.51 and 15.71 Å, x along a and y in the plane of a and b", "elastic constant C₁₃": "with a, b and c as the axes of 10.16, 3.51 and 15.71 Å, x along a and y in the plane of a and b", "elastic constant C₃₃": "with a, b and c as the axes of 10.16, 3.51 and 15.71 Å, x along a and y in the plane of a and b", "elastic constant C₄₄": "with a, b and c as the axes of 10.16, 3.51 and 15.71 Å, x along a and y in the plane of a and b", "elastic constant C₆₆": "with a, b and c as the axes of 10.16, 3.51 and 15.71 Å, x along a and y in the plane of a and b"}}, {"method": "optB88-vdW, Hill's mean", "program": "VASP 6.6.1", "structure_from": "optB88-vdW", "calculation": "small strains", "values": {"bulk modulus": 43.0}}, {"method": "optB88-vdW, Reuss's bound, as under hydrostatic pressure", "program": "VASP 6.6.1", "structure_from": "optB88-vdW", "calculation": "small strains", "values": {"bulk modulus": 39.3}}, {"method": "PBE+D3", "program": "our DFT code", "structure_from": "PBE+D3", "calculation": "small strains", "values": {"isotropic shear modulus": 29.3, "isotropic Young's modulus": 73.8, "isotropic Poisson's ratio": 0.261, "elastic constant C₁₁": 67.2, "elastic constant C₁₂": 21.7, "elastic constant C₁₃": 33.1, "elastic constant C₃₃": 110, "elastic constant C₄₄": 34.2, "elastic constant C₆₆": 21.6}, "details": {"elastic constant C₁₁": "with a, b and c as the axes of 9.92, 3.46 and 15.35 Å, x along a and y in the plane of a and b", "elastic constant C₁₂": "with a, b and c as the axes of 9.92, 3.46 and 15.35 Å, x along a and y in the plane of a and b", "elastic constant C₁₃": "with a, b and c as the axes of 9.92, 3.46 and 15.35 Å, x along a and y in the plane of a and b", "elastic constant C₃₃": "with a, b and c as the axes of 9.92, 3.46 and 15.35 Å, x along a and y in the plane of a and b", "elastic constant C₄₄": "with a, b and c as the axes of 9.92, 3.46 and 15.35 Å, x along a and y in the plane of a and b", "elastic constant C₆₆": "with a, b and c as the axes of 9.92, 3.46 and 15.35 Å, x along a and y in the plane of a and b"}, "vCPU_hours": 46, "longest_run": "Our DFT code, PBE+D3 relaxation in a fixed cell for the elastic constants (24 atoms, 360 k-points, 7 steps): 24 min on 16 vCPUs (Intel Xeon)", "time_is_shared_with": ["PBE+D3, Hill's mean", "PBE+D3, Reuss's bound, as under hydrostatic pressure"]}, {"method": "PBE+D3, Hill's mean", "program": "our DFT code", "structure_from": "PBE+D3", "calculation": "small strains", "values": {"bulk modulus": 51.4}, "vCPU_hours": 46, "longest_run": "Our DFT code, PBE+D3 relaxation in a fixed cell for the elastic constants (24 atoms, 360 k-points, 7 steps): 24 min on 16 vCPUs (Intel Xeon)", "time_is_shared_with": ["PBE+D3, Reuss's bound, as under hydrostatic pressure", "PBE+D3"]}, {"method": "PBE+D3, Reuss's bound, as under hydrostatic pressure", "program": "our DFT code", "structure_from": "PBE+D3", "calculation": "small strains", "values": {"bulk modulus": 48.3}, "vCPU_hours": 46, "longest_run": "Our DFT code, PBE+D3 relaxation in a fixed cell for the elastic constants (24 atoms, 360 k-points, 7 steps): 24 min on 16 vCPUs (Intel Xeon)", "time_is_shared_with": ["PBE+D3, Hill's mean", "PBE+D3"]}, {"method": "rev-vdW-DF2", "program": "VASP 6.6.1", "structure_from": "rev-vdW-DF2", "calculation": "small strains", "values": {"isotropic shear modulus": 25.6, "isotropic Young's modulus": 64.7, "isotropic Poisson's ratio": 0.262, "elastic constant C₁₁": 55.4, "elastic constant C₁₂": 19.0, "elastic constant C₁₃": 28.4, "elastic constant C₃₃": 96.9, "elastic constant C₄₄": 31.9, "elastic constant C₆₆": 18.2}, "details": {"elastic constant C₁₁": "with a, b and c as the axes of 10.07, 3.49 and 15.58 Å, x along a and y in the plane of a and b", "elastic constant C₁₂": "with a, b and c as the axes of 10.07, 3.49 and 15.58 Å, x along a and y in the plane of a and b", "elastic constant C₁₃": "with a, b and c as the axes of 10.07, 3.49 and 15.58 Å, x along a and y in the plane of a and b", "elastic constant C₃₃": "with a, b and c as the axes of 10.07, 3.49 and 15.58 Å, x along a and y in the plane of a and b", "elastic constant C₄₄": "with a, b and c as the axes of 10.07, 3.49 and 15.58 Å, x along a and y in the plane of a and b", "elastic constant C₆₆": "with a, b and c as the axes of 10.07, 3.49 and 15.58 Å, x along a and y in the plane of a and b"}}, {"method": "rev-vdW-DF2, Hill's mean", "program": "VASP 6.6.1", "structure_from": "rev-vdW-DF2", "calculation": "small strains", "values": {"bulk modulus": 45.3}}, {"method": "rev-vdW-DF2, Reuss's bound, as under hydrostatic pressure", "program": "VASP 6.6.1", "structure_from": "rev-vdW-DF2", "calculation": "small strains", "values": {"bulk modulus": 41.3}}, {"method": "revPBE+D3", "program": "our DFT code", "structure_from": "revPBE+D3", "calculation": "small strains", "values": {"bulk modulus": 63.3, "isotropic shear modulus": 37.3, "isotropic Young's modulus": 93.6, "isotropic Poisson's ratio": 0.254, "elastic constant C₁₁": 92.4, "elastic constant C₁₂": 28.7, "elastic constant C₁₃": 41.1, "elastic constant C₃₃": 133, "elastic constant C₄₄": 37.9, "elastic constant C₆₆": 31.8}, "details": {"elastic constant C₁₁": "with a, b and c as the axes of 9.74, 3.43 and 15.14 Å, x along a and y in the plane of a and b", "elastic constant C₁₂": "with a, b and c as the axes of 9.74, 3.43 and 15.14 Å, x along a and y in the plane of a and b", "elastic constant C₁₃": "with a, b and c as the axes of 9.74, 3.43 and 15.14 Å, x along a and y in the plane of a and b", "elastic constant C₃₃": "with a, b and c as the axes of 9.74, 3.43 and 15.14 Å, x along a and y in the plane of a and b", "elastic constant C₄₄": "with a, b and c as the axes of 9.74, 3.43 and 15.14 Å, x along a and y in the plane of a and b", "elastic constant C₆₆": "with a, b and c as the axes of 9.74, 3.43 and 15.14 Å, x along a and y in the plane of a and b"}, "vCPU_hours": 34, "longest_run": "Our DFT code, revPBE+D3 relaxation in a fixed cell for the elastic constants (24 atoms, 360 k-points, 8 steps): 10 min on 16 vCPUs (Intel Xeon)"}, {"method": "rVV10", "program": "VASP 6.6.1", "structure_from": "rVV10", "calculation": "small strains", "values": {"isotropic shear modulus": 22.9, "isotropic Young's modulus": 58.8, "isotropic Poisson's ratio": 0.283, "elastic constant C₁₁": 56.8, "elastic constant C₁₂": 20.8, "elastic constant C₁₃": 30.3, "elastic constant C₃₃": 84.4, "elastic constant C₄₄": 27.6, "elastic constant C₆₆": 16.0}, "details": {"elastic constant C₁₁": "with a, b and c as the axes of 10.21, 3.54 and 15.81 Å, x along a and y in the plane of a and b", "elastic constant C₁₂": "with a, b and c as the axes of 10.21, 3.54 and 15.81 Å, x along a and y in the plane of a and b", "elastic constant C₁₃": "with a, b and c as the axes of 10.21, 3.54 and 15.81 Å, x along a and y in the plane of a and b", "elastic constant C₃₃": "with a, b and c as the axes of 10.21, 3.54 and 15.81 Å, x along a and y in the plane of a and b", "elastic constant C₄₄": "with a, b and c as the axes of 10.21, 3.54 and 15.81 Å, x along a and y in the plane of a and b", "elastic constant C₆₆": "with a, b and c as the axes of 10.21, 3.54 and 15.81 Å, x along a and y in the plane of a and b"}}, {"method": "rVV10, Hill's mean", "program": "VASP 6.6.1", "structure_from": "rVV10", "calculation": "small strains", "values": {"bulk modulus": 45.2}}, {"method": "rVV10, Reuss's bound, as under hydrostatic pressure", "program": "VASP 6.6.1", "structure_from": "rVV10", "calculation": "small strains", "values": {"bulk modulus": 42.5}}, {"method": "vdW-DF-cx", "program": "VASP 6.6.1", "structure_from": "vdW-DF-cx", "calculation": "small strains", "values": {"isotropic shear modulus": 27.6, "isotropic Young's modulus": 69.6, "isotropic Poisson's ratio": 0.258, "elastic constant C₁₁": 59.5, "elastic constant C₁₂": 20.3, "elastic constant C₁₃": 30.0, "elastic constant C₃₃": 106, "elastic constant C₄₄": 33.8, "elastic constant C₆₆": 20.1}, "details": {"elastic constant C₁₁": "with a, b and c as the axes of 9.99, 3.46 and 15.46 Å, x along a and y in the plane of a and b", "elastic constant C₁₂": "with a, b and c as the axes of 9.99, 3.46 and 15.46 Å, x along a and y in the plane of a and b", "elastic constant C₁₃": "with a, b and c as the axes of 9.99, 3.46 and 15.46 Å, x along a and y in the plane of a and b", "elastic constant C₃₃": "with a, b and c as the axes of 9.99, 3.46 and 15.46 Å, x along a and y in the plane of a and b", "elastic constant C₄₄": "with a, b and c as the axes of 9.99, 3.46 and 15.46 Å, x along a and y in the plane of a and b", "elastic constant C₆₆": "with a, b and c as the axes of 9.99, 3.46 and 15.46 Å, x along a and y in the plane of a and b"}}, {"method": "vdW-DF-cx, Hill's mean", "program": "VASP 6.6.1", "structure_from": "vdW-DF-cx", "calculation": "small strains", "values": {"bulk modulus": 47.9}}, {"method": "vdW-DF-cx, Reuss's bound, as under hydrostatic pressure", "program": "VASP 6.6.1", "structure_from": "vdW-DF-cx", "calculation": "small strains", "values": {"bulk modulus": 43.8}}, {"method": "vdW-DF2", "program": "VASP 6.6.1", "structure_from": "vdW-DF2", "calculation": "small strains", "values": {"isotropic shear modulus": 16.7, "isotropic Young's modulus": 42.8, "isotropic Poisson's ratio": 0.278, "elastic constant C₁₁": 38.9, "elastic constant C₁₂": 14.2, "elastic constant C₁₃": 20.1, "elastic constant C₃₃": 52.2, "elastic constant C₄₄": 21.4, "elastic constant C₆₆": 11.1}, "details": {"elastic constant C₁₁": "with a, b and c as the axes of 10.54, 3.63 and 16.34 Å, x along a and y in the plane of a and b", "elastic constant C₁₂": "with a, b and c as the axes of 10.54, 3.63 and 16.34 Å, x along a and y in the plane of a and b", "elastic constant C₁₃": "with a, b and c as the axes of 10.54, 3.63 and 16.34 Å, x along a and y in the plane of a and b", "elastic constant C₃₃": "with a, b and c as the axes of 10.54, 3.63 and 16.34 Å, x along a and y in the plane of a and b", "elastic constant C₄₄": "with a, b and c as the axes of 10.54, 3.63 and 16.34 Å, x along a and y in the plane of a and b", "elastic constant C₆₆": "with a, b and c as the axes of 10.54, 3.63 and 16.34 Å, x along a and y in the plane of a and b"}}, {"method": "vdW-DF2, Hill's mean", "program": "VASP 6.6.1", "structure_from": "vdW-DF2", "calculation": "small strains", "values": {"bulk modulus": 32.2}}, {"method": "vdW-DF2, Reuss's bound, as under hydrostatic pressure", "program": "VASP 6.6.1", "structure_from": "vdW-DF2", "calculation": "small strains", "values": {"bulk modulus": 29.3}}, {"method": "vdW-DF3-opt2", "program": "VASP 6.6.1", "structure_from": "vdW-DF3-opt2", "calculation": "small strains", "values": {"isotropic shear modulus": 26.6, "isotropic Young's modulus": 67.3, "isotropic Poisson's ratio": 0.264, "elastic constant C₁₁": 59.2, "elastic constant C₁₂": 20.4, "elastic constant C₁₃": 30.3, "elastic constant C₃₃": 101, "elastic constant C₄₄": 32.6, "elastic constant C₆₆": 19.3}, "details": {"elastic constant C₁₁": "with a, b and c as the axes of 10.03, 3.48 and 15.53 Å, x along a and y in the plane of a and b", "elastic constant C₁₂": "with a, b and c as the axes of 10.03, 3.48 and 15.53 Å, x along a and y in the plane of a and b", "elastic constant C₁₃": "with a, b and c as the axes of 10.03, 3.48 and 15.53 Å, x along a and y in the plane of a and b", "elastic constant C₃₃": "with a, b and c as the axes of 10.03, 3.48 and 15.53 Å, x along a and y in the plane of a and b", "elastic constant C₄₄": "with a, b and c as the axes of 10.03, 3.48 and 15.53 Å, x along a and y in the plane of a and b", "elastic constant C₆₆": "with a, b and c as the axes of 10.03, 3.48 and 15.53 Å, x along a and y in the plane of a and b"}}, {"method": "vdW-DF3-opt2, Hill's mean", "program": "VASP 6.6.1", "structure_from": "vdW-DF3-opt2", "calculation": "small strains", "values": {"bulk modulus": 47.5}}, {"method": "vdW-DF3-opt2, Reuss's bound, as under hydrostatic pressure", "program": "VASP 6.6.1", "structure_from": "vdW-DF3-opt2", "calculation": "small strains", "values": {"bulk modulus": 43.8}}], "meta-GGAs": [{"method": "LAK", "program": "VASP 6.6.1", "structure_from": "LAK", "calculation": "small strains", "values": {"isotropic shear modulus": 18.2, "isotropic Young's modulus": 46.1, "isotropic Poisson's ratio": 0.264, "elastic constant C₁₁": 38.1, "elastic constant C₁₂": 13.6, "elastic constant C₁₃": 17.9, "elastic constant C₃₃": 52.5, "elastic constant C₄₄": 26.7, "elastic constant C₆₆": 11.1}, "details": {"elastic constant C₁₁": "with a, b and c as the axes of 10.45, 3.56 and 16.15 Å, x along a and y in the plane of a and b", "elastic constant C₁₂": "with a, b and c as the axes of 10.45, 3.56 and 16.15 Å, x along a and y in the plane of a and b", "elastic constant C₁₃": "with a, b and c as the axes of 10.45, 3.56 and 16.15 Å, x along a and y in the plane of a and b", "elastic constant C₃₃": "with a, b and c as the axes of 10.45, 3.56 and 16.15 Å, x along a and y in the plane of a and b", "elastic constant C₄₄": "with a, b and c as the axes of 10.45, 3.56 and 16.15 Å, x along a and y in the plane of a and b", "elastic constant C₆₆": "with a, b and c as the axes of 10.45, 3.56 and 16.15 Å, x along a and y in the plane of a and b"}}, {"method": "LAK, Hill's mean", "program": "VASP 6.6.1", "structure_from": "LAK", "calculation": "small strains", "values": {"bulk modulus": 32.6}}, {"method": "LAK, Reuss's bound, as under hydrostatic pressure", "program": "VASP 6.6.1", "structure_from": "LAK", "calculation": "small strains", "values": {"bulk modulus": 28.2}}, {"method": "MS2", "program": "VASP 6.6.1", "structure_from": "MS2", "calculation": "small strains", "values": {"isotropic shear modulus": 18.9, "isotropic Young's modulus": 46.2, "isotropic Poisson's ratio": 0.222, "elastic constant C₁₁": 23.4, "elastic constant C₁₂": 7.9, "elastic constant C₁₃": 14.3, "elastic constant C₃₃": 84.2, "elastic constant C₄₄": 33.0, "elastic constant C₆₆": 10.0}, "details": {"elastic constant C₁₁": "with a, b and c as the axes of 10.35, 3.48 and 15.80 Å, x along a and y in the plane of a and b", "elastic constant C₁₂": "with a, b and c as the axes of 10.35, 3.48 and 15.80 Å, x along a and y in the plane of a and b", "elastic constant C₁₃": "with a, b and c as the axes of 10.35, 3.48 and 15.80 Å, x along a and y in the plane of a and b", "elastic constant C₃₃": "with a, b and c as the axes of 10.35, 3.48 and 15.80 Å, x along a and y in the plane of a and b", "elastic constant C₄₄": "with a, b and c as the axes of 10.35, 3.48 and 15.80 Å, x along a and y in the plane of a and b", "elastic constant C₆₆": "with a, b and c as the axes of 10.35, 3.48 and 15.80 Å, x along a and y in the plane of a and b"}}, {"method": "MS2, Hill's mean", "program": "VASP 6.6.1", "structure_from": "MS2", "calculation": "small strains", "values": {"bulk modulus": 27.7}}, {"method": "MS2, Reuss's bound, as under hydrostatic pressure", "program": "VASP 6.6.1", "structure_from": "MS2", "calculation": "small strains", "values": {"bulk modulus": 18.4}}, {"method": "OFR2", "program": "VASP 6.6.1", "structure_from": "OFR2", "calculation": "small strains", "values": {"isotropic shear modulus": 22.4, "isotropic Young's modulus": 56.1, "isotropic Poisson's ratio": 0.252, "elastic constant C₁₁": 40.1, "elastic constant C₁₂": 13.9, "elastic constant C₁₃": 21.9, "elastic constant C₃₃": 90.1, "elastic constant C₄₄": 32.5, "elastic constant C₆₆": 13.6}, "details": {"elastic constant C₁₁": "with a, b and c as the axes of 10.14, 3.48 and 15.57 Å, x along a and y in the plane of a and b", "elastic constant C₁₂": "with a, b and c as the axes of 10.14, 3.48 and 15.57 Å, x along a and y in the plane of a and b", "elastic constant C₁₃": "with a, b and c as the axes of 10.14, 3.48 and 15.57 Å, x along a and y in the plane of a and b", "elastic constant C₃₃": "with a, b and c as the axes of 10.14, 3.48 and 15.57 Å, x along a and y in the plane of a and b", "elastic constant C₄₄": "with a, b and c as the axes of 10.14, 3.48 and 15.57 Å, x along a and y in the plane of a and b", "elastic constant C₆₆": "with a, b and c as the axes of 10.14, 3.48 and 15.57 Å, x along a and y in the plane of a and b"}}, {"method": "OFR2, Hill's mean", "program": "VASP 6.6.1", "structure_from": "OFR2", "calculation": "small strains", "values": {"bulk modulus": 37.7}}, {"method": "OFR2, Reuss's bound, as under hydrostatic pressure", "program": "VASP 6.6.1", "structure_from": "OFR2", "calculation": "small strains", "values": {"bulk modulus": 31.0}}, {"method": "revTPSS", "program": "VASP 6.6.1", "structure_from": "revTPSS", "calculation": "small strains", "values": {"isotropic shear modulus": 20.8, "isotropic Young's modulus": 50.0, "isotropic Poisson's ratio": 0.202, "elastic constant C₁₁": 25.7, "elastic constant C₁₂": 7.8, "elastic constant C₁₃": 14.1, "elastic constant C₃₃": 85.6, "elastic constant C₄₄": 31.9, "elastic constant C₆₆": 12.9}, "details": {"elastic constant C₁₁": "with a, b and c as the axes of 10.24, 3.47 and 15.71 Å, x along a and y in the plane of a and b", "elastic constant C₁₂": "with a, b and c as the axes of 10.24, 3.47 and 15.71 Å, x along a and y in the plane of a and b", "elastic constant C₁₃": "with a, b and c as the axes of 10.24, 3.47 and 15.71 Å, x along a and y in the plane of a and b", "elastic constant C₃₃": "with a, b and c as the axes of 10.24, 3.47 and 15.71 Å, x along a and y in the plane of a and b", "elastic constant C₄₄": "with a, b and c as the axes of 10.24, 3.47 and 15.71 Å, x along a and y in the plane of a and b", "elastic constant C₆₆": "with a, b and c as the axes of 10.24, 3.47 and 15.71 Å, x along a and y in the plane of a and b"}}, {"method": "revTPSS, Hill's mean", "program": "VASP 6.6.1", "structure_from": "revTPSS", "calculation": "small strains", "values": {"bulk modulus": 28.0}}, {"method": "revTPSS, Reuss's bound, as under hydrostatic pressure", "program": "VASP 6.6.1", "structure_from": "revTPSS", "calculation": "small strains", "values": {"bulk modulus": 19.1}}, {"method": "r²SCAN", "program": "our DFT code", "structure_from": "r²SCAN", "calculation": "small strains", "values": {"isotropic shear modulus": 20.0, "isotropic Young's modulus": 49.4, "isotropic Poisson's ratio": 0.238, "elastic constant C₁₁": 31.7, "elastic constant C₁₂": 10.6, "elastic constant C₁₃": 16.4, "elastic constant C₃₃": 73.0, "elastic constant C₄₄": 30.7, "elastic constant C₆₆": 11.5}, "details": {"elastic constant C₁₁": "with a, b and c as the axes of 10.33, 3.51 and 15.84 Å, x along a and y in the plane of a and b", "elastic constant C₁₂": "with a, b and c as the axes of 10.33, 3.51 and 15.84 Å, x along a and y in the plane of a and b", "elastic constant C₁₃": "with a, b and c as the axes of 10.33, 3.51 and 15.84 Å, x along a and y in the plane of a and b", "elastic constant C₃₃": "with a, b and c as the axes of 10.33, 3.51 and 15.84 Å, x along a and y in the plane of a and b", "elastic constant C₄₄": "with a, b and c as the axes of 10.33, 3.51 and 15.84 Å, x along a and y in the plane of a and b", "elastic constant C₆₆": "with a, b and c as the axes of 10.33, 3.51 and 15.84 Å, x along a and y in the plane of a and b"}, "vCPU_hours": 60, "longest_run": "Our DFT code, r²SCAN relaxation in a fixed cell for the elastic constants (24 atoms, 300 k-points, 10 steps): 31 min on 16 vCPUs (Intel Xeon)", "time_is_shared_with": ["r²SCAN, Hill's mean", "r²SCAN, Reuss's bound, as under hydrostatic pressure"]}, {"method": "r²SCAN", "program": "VASP 6.6.1", "structure_from": "r²SCAN", "calculation": "small strains", "values": {"isotropic shear modulus": 20.0, "isotropic Young's modulus": 49.5, "isotropic Poisson's ratio": 0.239, "elastic constant C₁₁": 31.7, "elastic constant C₁₂": 10.7, "elastic constant C₁₃": 16.6, "elastic constant C₃₃": 73.1, "elastic constant C₄₄": 30.7, "elastic constant C₆₆": 11.5}, "details": {"elastic constant C₁₁": "with a, b and c as the axes of 10.33, 3.51 and 15.84 Å, x along a and y in the plane of a and b", "elastic constant C₁₂": "with a, b and c as the axes of 10.33, 3.51 and 15.84 Å, x along a and y in the plane of a and b", "elastic constant C₁₃": "with a, b and c as the axes of 10.33, 3.51 and 15.84 Å, x along a and y in the plane of a and b", "elastic constant C₃₃": "with a, b and c as the axes of 10.33, 3.51 and 15.84 Å, x along a and y in the plane of a and b", "elastic constant C₄₄": "with a, b and c as the axes of 10.33, 3.51 and 15.84 Å, x along a and y in the plane of a and b", "elastic constant C₆₆": "with a, b and c as the axes of 10.33, 3.51 and 15.84 Å, x along a and y in the plane of a and b"}}, {"method": "r²SCAN+D3", "program": "our DFT code", "structure_from": "r²SCAN+D3", "calculation": "small strains", "values": {"isotropic shear modulus": 27.7, "isotropic Young's modulus": 69.2, "isotropic Poisson's ratio": 0.249, "elastic constant C₁₁": 58.5, "elastic constant C₁₂": 18.4, "elastic constant C₁₃": 26.1, "elastic constant C₃₃": 94.6, "elastic constant C₄₄": 33.8, "elastic constant C₆₆": 19.3}, "details": {"elastic constant C₁₁": "with a, b and c as the axes of 10.06, 3.49 and 15.54 Å, x along a and y in the plane of a and b", "elastic constant C₁₂": "with a, b and c as the axes of 10.06, 3.49 and 15.54 Å, x along a and y in the plane of a and b", "elastic constant C₁₃": "with a, b and c as the axes of 10.06, 3.49 and 15.54 Å, x along a and y in the plane of a and b", "elastic constant C₃₃": "with a, b and c as the axes of 10.06, 3.49 and 15.54 Å, x along a and y in the plane of a and b", "elastic constant C₄₄": "with a, b and c as the axes of 10.06, 3.49 and 15.54 Å, x along a and y in the plane of a and b", "elastic constant C₆₆": "with a, b and c as the axes of 10.06, 3.49 and 15.54 Å, x along a and y in the plane of a and b"}, "vCPU_hours": 59, "longest_run": "Our DFT code, r²SCAN+D3 relaxation in a fixed cell for the elastic constants (24 atoms, 360 k-points, 8 steps): 21 min on 16 vCPUs (Intel Xeon)", "time_is_shared_with": ["r²SCAN+D3, Hill's mean", "r²SCAN+D3, Reuss's bound, as under hydrostatic pressure"]}, {"method": "r²SCAN+D3, Hill's mean", "program": "our DFT code", "structure_from": "r²SCAN+D3", "calculation": "small strains", "values": {"bulk modulus": 46.0}, "vCPU_hours": 59, "longest_run": "Our DFT code, r²SCAN+D3 relaxation in a fixed cell for the elastic constants (24 atoms, 360 k-points, 8 steps): 21 min on 16 vCPUs (Intel Xeon)", "time_is_shared_with": ["r²SCAN+D3, Reuss's bound, as under hydrostatic pressure", "r²SCAN+D3"]}, {"method": "r²SCAN+D3, Reuss's bound, as under hydrostatic pressure", "program": "our DFT code", "structure_from": "r²SCAN+D3", "calculation": "small strains", "values": {"bulk modulus": 41.8}, "vCPU_hours": 59, "longest_run": "Our DFT code, r²SCAN+D3 relaxation in a fixed cell for the elastic constants (24 atoms, 360 k-points, 8 steps): 21 min on 16 vCPUs (Intel Xeon)", "time_is_shared_with": ["r²SCAN+D3, Hill's mean", "r²SCAN+D3"]}, {"method": "r²SCAN+D4", "program": "our DFT code", "structure_from": "r²SCAN+D4", "calculation": "small strains", "values": {"isotropic shear modulus": 24.7, "isotropic Young's modulus": 61.7, "isotropic Poisson's ratio": 0.247, "elastic constant C₁₁": 48.4, "elastic constant C₁₂": 15.6, "elastic constant C₁₃": 22.6, "elastic constant C₃₃": 86.3, "elastic constant C₄₄": 32.6, "elastic constant C₆₆": 16.2}, "details": {"elastic constant C₁₁": "with a, b and c as the axes of 10.15, 3.50 and 15.65 Å, x along a and y in the plane of a and b", "elastic constant C₁₂": "with a, b and c as the axes of 10.15, 3.50 and 15.65 Å, x along a and y in the plane of a and b", "elastic constant C₁₃": "with a, b and c as the axes of 10.15, 3.50 and 15.65 Å, x along a and y in the plane of a and b", "elastic constant C₃₃": "with a, b and c as the axes of 10.15, 3.50 and 15.65 Å, x along a and y in the plane of a and b", "elastic constant C₄₄": "with a, b and c as the axes of 10.15, 3.50 and 15.65 Å, x along a and y in the plane of a and b", "elastic constant C₆₆": "with a, b and c as the axes of 10.15, 3.50 and 15.65 Å, x along a and y in the plane of a and b"}, "vCPU_hours": 64, "longest_run": "Our DFT code, r²SCAN+D4 relaxation in a fixed cell for the elastic constants (24 atoms, 360 k-points, 10 steps): 35 min on 16 vCPUs (Intel Xeon)", "time_is_shared_with": ["r²SCAN+D4, Hill's mean", "r²SCAN+D4, Reuss's bound, as under hydrostatic pressure"]}, {"method": "r²SCAN+D4, Hill's mean", "program": "our DFT code", "structure_from": "r²SCAN+D4", "calculation": "small strains", "values": {"bulk modulus": 40.7}, "vCPU_hours": 64, "longest_run": "Our DFT code, r²SCAN+D4 relaxation in a fixed cell for the elastic constants (24 atoms, 360 k-points, 10 steps): 35 min on 16 vCPUs (Intel Xeon)", "time_is_shared_with": ["r²SCAN+D4, Reuss's bound, as under hydrostatic pressure", "r²SCAN+D4"]}, {"method": "r²SCAN+D4, Reuss's bound, as under hydrostatic pressure", "program": "our DFT code", "structure_from": "r²SCAN+D4", "calculation": "small strains", "values": {"bulk modulus": 35.6}, "vCPU_hours": 64, "longest_run": "Our DFT code, r²SCAN+D4 relaxation in a fixed cell for the elastic constants (24 atoms, 360 k-points, 10 steps): 35 min on 16 vCPUs (Intel Xeon)", "time_is_shared_with": ["r²SCAN+D4, Hill's mean", "r²SCAN+D4"]}, {"method": "r²SCAN+rVV10", "program": "our DFT code", "structure_from": "r²SCAN+rVV10", "calculation": "small strains", "values": {"isotropic shear modulus": 27.1, "isotropic Young's modulus": 67.7, "isotropic Poisson's ratio": 0.251, "elastic constant C₁₁": 56.7, "elastic constant C₁₂": 18.6, "elastic constant C₁₃": 25.8, "elastic constant C₃₃": 92.6, "elastic constant C₄₄": 33.3, "elastic constant C₆₆": 18.9}, "details": {"elastic constant C₁₁": "with a, b and c as the axes of 10.09, 3.50 and 15.59 Å, x along a and y in the plane of a and b", "elastic constant C₁₂": "with a, b and c as the axes of 10.09, 3.50 and 15.59 Å, x along a and y in the plane of a and b", "elastic constant C₁₃": "with a, b and c as the axes of 10.09, 3.50 and 15.59 Å, x along a and y in the plane of a and b", "elastic constant C₃₃": "with a, b and c as the axes of 10.09, 3.50 and 15.59 Å, x along a and y in the plane of a and b", "elastic constant C₄₄": "with a, b and c as the axes of 10.09, 3.50 and 15.59 Å, x along a and y in the plane of a and b", "elastic constant C₆₆": "with a, b and c as the axes of 10.09, 3.50 and 15.59 Å, x along a and y in the plane of a and b"}, "vCPU_hours": 63, "longest_run": "Our DFT code, r²SCAN+rVV10 relaxation in a fixed cell for the elastic constants (24 atoms, 360 k-points, 9 steps): 19 min on 16 vCPUs (AMD EPYC)", "time_is_shared_with": ["r²SCAN+rVV10, Hill's mean", "r²SCAN+rVV10, Reuss's bound, as under hydrostatic pressure"]}, {"method": "r²SCAN+rVV10, Hill's mean", "program": "our DFT code", "structure_from": "r²SCAN+rVV10", "calculation": "small strains", "values": {"bulk modulus": 45.2}, "vCPU_hours": 63, "longest_run": "Our DFT code, r²SCAN+rVV10 relaxation in a fixed cell for the elastic constants (24 atoms, 360 k-points, 9 steps): 19 min on 16 vCPUs (AMD EPYC)", "time_is_shared_with": ["r²SCAN+rVV10, Reuss's bound, as under hydrostatic pressure", "r²SCAN+rVV10"]}, {"method": "r²SCAN+rVV10, Reuss's bound, as under hydrostatic pressure", "program": "our DFT code", "structure_from": "r²SCAN+rVV10", "calculation": "small strains", "values": {"bulk modulus": 40.9}, "vCPU_hours": 63, "longest_run": "Our DFT code, r²SCAN+rVV10 relaxation in a fixed cell for the elastic constants (24 atoms, 360 k-points, 9 steps): 19 min on 16 vCPUs (AMD EPYC)", "time_is_shared_with": ["r²SCAN+rVV10, Hill's mean", "r²SCAN+rVV10"]}, {"method": "r²SCAN, Hill's mean", "program": "our DFT code", "structure_from": "r²SCAN", "calculation": "small strains", "values": {"bulk modulus": 31.5}, "vCPU_hours": 60, "longest_run": "Our DFT code, r²SCAN relaxation in a fixed cell for the elastic constants (24 atoms, 300 k-points, 10 steps): 31 min on 16 vCPUs (Intel Xeon)", "time_is_shared_with": ["r²SCAN, Reuss's bound, as under hydrostatic pressure", "r²SCAN"]}, {"method": "r²SCAN, Hill's mean", "program": "VASP 6.6.1", "structure_from": "r²SCAN", "calculation": "small strains", "values": {"bulk modulus": 31.5}}, {"method": "r²SCAN, Reuss's bound, as under hydrostatic pressure", "program": "our DFT code", "structure_from": "r²SCAN", "calculation": "small strains", "values": {"bulk modulus": 24.4}, "vCPU_hours": 60, "longest_run": "Our DFT code, r²SCAN relaxation in a fixed cell for the elastic constants (24 atoms, 300 k-points, 10 steps): 31 min on 16 vCPUs (Intel Xeon)", "time_is_shared_with": ["r²SCAN, Hill's mean", "r²SCAN"]}, {"method": "r²SCAN, Reuss's bound, as under hydrostatic pressure", "program": "VASP 6.6.1", "structure_from": "r²SCAN", "calculation": "small strains", "values": {"bulk modulus": 24.4}}, {"method": "SCAN", "program": "VASP 6.6.1", "structure_from": "SCAN", "calculation": "small strains", "values": {"isotropic shear modulus": 21.9, "isotropic Young's modulus": 54.3, "isotropic Poisson's ratio": 0.236, "elastic constant C₁₁": 35.1, "elastic constant C₁₂": 12.1, "elastic constant C₁₃": 18.8, "elastic constant C₃₃": 84.3, "elastic constant C₄₄": 32.3, "elastic constant C₆₆": 14.4}, "details": {"elastic constant C₁₁": "with a, b and c as the axes of 10.26, 3.50 and 15.77 Å, x along a and y in the plane of a and b", "elastic constant C₁₂": "with a, b and c as the axes of 10.26, 3.50 and 15.77 Å, x along a and y in the plane of a and b", "elastic constant C₁₃": "with a, b and c as the axes of 10.26, 3.50 and 15.77 Å, x along a and y in the plane of a and b", "elastic constant C₃₃": "with a, b and c as the axes of 10.26, 3.50 and 15.77 Å, x along a and y in the plane of a and b", "elastic constant C₄₄": "with a, b and c as the axes of 10.26, 3.50 and 15.77 Å, x along a and y in the plane of a and b", "elastic constant C₆₆": "with a, b and c as the axes of 10.26, 3.50 and 15.77 Å, x along a and y in the plane of a and b"}}, {"method": "SCAN, Hill's mean", "program": "VASP 6.6.1", "structure_from": "SCAN", "calculation": "small strains", "values": {"bulk modulus": 34.3}}, {"method": "SCAN, Reuss's bound, as under hydrostatic pressure", "program": "VASP 6.6.1", "structure_from": "SCAN", "calculation": "small strains", "values": {"bulk modulus": 26.8}}], "hybrid functionals": [{"method": "HSE06+D3", "program": "our DFT code", "structure_from": "HSE06+D3", "calculation": "small strains in HSE06", "magnetic_order_of_its_ground_state": "ferromagnetic, too faint to trust", "caution": "Some of these results are doubtful; see the notes after them.", "values": {"isotropic shear modulus": 38.9, "isotropic Young's modulus": 96.1, "isotropic Poisson's ratio": 0.234, "elastic constant C₁₁": 84.9, "elastic constant C₁₂": 23.7, "elastic constant C₁₃": 34.5, "elastic constant C₃₃": 128, "elastic constant C₄₄": 42.2, "elastic constant C₆₆": 31.5}, "details": {"elastic constant C₁₁": "with a, b and c as the axes of 9.76, 3.43 and 15.13 Å, x along a and y in the plane of a and b", "elastic constant C₁₂": "with a, b and c as the axes of 9.76, 3.43 and 15.13 Å, x along a and y in the plane of a and b", "elastic constant C₁₃": "with a, b and c as the axes of 9.76, 3.43 and 15.13 Å, x along a and y in the plane of a and b", "elastic constant C₃₃": "with a, b and c as the axes of 9.76, 3.43 and 15.13 Å, x along a and y in the plane of a and b", "elastic constant C₄₄": "with a, b and c as the axes of 9.76, 3.43 and 15.13 Å, x along a and y in the plane of a and b", "elastic constant C₆₆": "with a, b and c as the axes of 9.76, 3.43 and 15.13 Å, x along a and y in the plane of a and b"}, "vCPU_hours": 369, "longest_run": "Our DFT code, HSE06+D3 relaxation in a fixed cell for the elastic constants (24 atoms, 15 k-points, spin-polarised, 8 steps): 70 min on 32 vCPUs (Intel Xeon)", "time_is_shared_with": ["HSE06+D3, Hill's mean", "HSE06+D3, Reuss's bound, as under hydrostatic pressure"], "notes_on_the_results": {"notes": ["Our DFT code strained the relaxed crystal in HSE06+D3. Its largest moment is 0.07 μB. Its stresses are corrected for a coarse k-mesh by runs of r²SCAN+rVV10.", "With 18 k-points on the coarse mesh in place of 15, the bulk and shear moduli are 60.0 and 38.7 GPa, and single strains' stiffnesses move by up to 2%."]}}, {"method": "HSE06+D3, Hill's mean", "program": "our DFT code", "structure_from": "HSE06+D3", "calculation": "small strains in HSE06", "magnetic_order_of_its_ground_state": "ferromagnetic, too faint to trust", "caution": "Some of these results are doubtful; see the notes after them.", "values": {"bulk modulus": 60.1}, "vCPU_hours": 369, "longest_run": "Our DFT code, HSE06+D3 relaxation in a fixed cell for the elastic constants (24 atoms, 15 k-points, spin-polarised, 8 steps): 70 min on 32 vCPUs (Intel Xeon)", "time_is_shared_with": ["HSE06+D3, Reuss's bound, as under hydrostatic pressure", "HSE06+D3"], "notes_on_the_results": {"notes": ["Our DFT code strained the relaxed crystal in HSE06+D3. Its largest moment is 0.07 μB. Its stresses are corrected for a coarse k-mesh by runs of r²SCAN+rVV10.", "With 18 k-points on the coarse mesh in place of 15, the bulk and shear moduli are 60.0 and 38.7 GPa, and single strains' stiffnesses move by up to 2%."]}}, {"method": "HSE06+D3, Reuss's bound, as under hydrostatic pressure", "program": "our DFT code", "structure_from": "HSE06+D3", "calculation": "small strains in HSE06", "magnetic_order_of_its_ground_state": "ferromagnetic, too faint to trust", "caution": "Some of these results are doubtful; see the notes after them.", "values": {"bulk modulus": 56.7}, "vCPU_hours": 369, "longest_run": "Our DFT code, HSE06+D3 relaxation in a fixed cell for the elastic constants (24 atoms, 15 k-points, spin-polarised, 8 steps): 70 min on 32 vCPUs (Intel Xeon)", "time_is_shared_with": ["HSE06+D3, Hill's mean", "HSE06+D3"], "notes_on_the_results": {"notes": ["Our DFT code strained the relaxed crystal in HSE06+D3. Its largest moment is 0.07 μB. Its stresses are corrected for a coarse k-mesh by runs of r²SCAN+rVV10.", "With 18 k-points on the coarse mesh in place of 15, the bulk and shear moduli are 60.0 and 38.7 GPa, and single strains' stiffnesses move by up to 2%."]}}, {"method": "HSEsol", "program": "our DFT code", "structure_from": "HSEsol", "calculation": "small strains in a hybrid", "magnetic_order_of_its_ground_state": "ferromagnetic, too faint to trust", "qualified_as": {"isotropic shear modulus": "perhaps far from converged in the k-mesh", "isotropic Young's modulus": "perhaps far from converged in the k-mesh", "isotropic Poisson's ratio": "perhaps far from converged in the k-mesh", "elastic constant C₁₁": "perhaps far from converged in the k-mesh", "elastic constant C₁₂": "perhaps far from converged in the k-mesh", "elastic constant C₁₃": "perhaps far from converged in the k-mesh", "elastic constant C₃₃": "perhaps far from converged in the k-mesh", "elastic constant C₄₄": "perhaps far from converged in the k-mesh", "elastic constant C₆₆": "perhaps far from converged in the k-mesh"}, "caution": "Some of these results are doubtful; see the notes after them.", "values": {"isotropic shear modulus": 23.6, "isotropic Young's modulus": 57.7, "isotropic Poisson's ratio": 0.223, "elastic constant C₁₁": 34.0, "elastic constant C₁₂": 9.8, "elastic constant C₁₃": 18.7, "elastic constant C₃₃": 91.0, "elastic constant C₄₄": 36.6, "elastic constant C₆₆": 14.0}, "details": {"elastic constant C₁₁": "with a, b and c as the axes of 10.13, 3.46 and 15.52 Å, x along a and y in the plane of a and b", "elastic constant C₁₂": "with a, b and c as the axes of 10.13, 3.46 and 15.52 Å, x along a and y in the plane of a and b", "elastic constant C₁₃": "with a, b and c as the axes of 10.13, 3.46 and 15.52 Å, x along a and y in the plane of a and b", "elastic constant C₃₃": "with a, b and c as the axes of 10.13, 3.46 and 15.52 Å, x along a and y in the plane of a and b", "elastic constant C₄₄": "with a, b and c as the axes of 10.13, 3.46 and 15.52 Å, x along a and y in the plane of a and b", "elastic constant C₆₆": "with a, b and c as the axes of 10.13, 3.46 and 15.52 Å, x along a and y in the plane of a and b"}, "vCPU_hours": 418, "longest_run": "Our DFT code, HSEsol relaxation in a fixed cell for the elastic constants (24 atoms, 15 k-points, spin-polarised, 8 steps): 59 min on 32 vCPUs (Intel Xeon)", "time_is_shared_with": ["HSEsol, Hill's mean", "HSEsol, Reuss's bound, as under hydrostatic pressure"], "notes_on_the_results": {"notes": ["Our DFT code strained the relaxed crystal in HSEsol. Its largest moment is 0.07 μB. Its stresses are corrected for a coarse k-mesh by runs of r²SCAN."]}}, {"method": "HSEsol, Hill's mean", "program": "our DFT code", "structure_from": "HSEsol", "calculation": "small strains in a hybrid", "magnetic_order_of_its_ground_state": "ferromagnetic, too faint to trust", "caution": "Some of these results are doubtful; see the notes after them.", "values": {"bulk modulus": 34.7}, "vCPU_hours": 418, "longest_run": "Our DFT code, HSEsol relaxation in a fixed cell for the elastic constants (24 atoms, 15 k-points, spin-polarised, 8 steps): 59 min on 32 vCPUs (Intel Xeon)", "time_is_shared_with": ["HSEsol, Reuss's bound, as under hydrostatic pressure", "HSEsol"], "notes_on_the_results": {"notes": ["Our DFT code strained the relaxed crystal in HSEsol. Its largest moment is 0.07 μB. Its stresses are corrected for a coarse k-mesh by runs of r²SCAN."]}}, {"method": "HSEsol, Reuss's bound, as under hydrostatic pressure", "program": "our DFT code", "structure_from": "HSEsol", "calculation": "small strains in a hybrid", "magnetic_order_of_its_ground_state": "ferromagnetic, too faint to trust", "caution": "Some of these results are doubtful; see the notes after them.", "values": {"bulk modulus": 25.7}, "vCPU_hours": 418, "longest_run": "Our DFT code, HSEsol relaxation in a fixed cell for the elastic constants (24 atoms, 15 k-points, spin-polarised, 8 steps): 59 min on 32 vCPUs (Intel Xeon)", "time_is_shared_with": ["HSEsol, Hill's mean", "HSEsol"], "notes_on_the_results": {"notes": ["Our DFT code strained the relaxed crystal in HSEsol. Its largest moment is 0.07 μB. Its stresses are corrected for a coarse k-mesh by runs of r²SCAN."]}}, {"method": "r²SCANh", "program": "our DFT code", "structure_from": "r²SCANh", "calculation": "small strains in a hybrid", "magnetic_order_of_its_ground_state": "ferromagnetic, too faint to trust", "qualified_as": {"isotropic shear modulus": "perhaps far from converged in the k-mesh", "isotropic Young's modulus": "perhaps far from converged in the k-mesh", "isotropic Poisson's ratio": "perhaps far from converged in the k-mesh", "elastic constant C₁₁": "perhaps far from converged in the k-mesh", "elastic constant C₁₂": "perhaps far from converged in the k-mesh", "elastic constant C₁₃": "perhaps far from converged in the k-mesh", "elastic constant C₃₃": "perhaps far from converged in the k-mesh", "elastic constant C₄₄": "perhaps far from converged in the k-mesh", "elastic constant C₆₆": "perhaps far from converged in the k-mesh"}, "caution": "Some of these results are doubtful; see the notes after them.", "values": {"isotropic shear modulus": 21.0, "isotropic Young's modulus": 51.5, "isotropic Poisson's ratio": 0.227, "elastic constant C₁₁": 31.8, "elastic constant C₁₂": 9.9, "elastic constant C₁₃": 16.0, "elastic constant C₃₃": 71.9, "elastic constant C₄₄": 32.2, "elastic constant C₆₆": 12.5}, "details": {"elastic constant C₁₁": "with a, b and c as the axes of 10.32, 3.51 and 15.83 Å, x along a and y in the plane of a and b", "elastic constant C₁₂": "with a, b and c as the axes of 10.32, 3.51 and 15.83 Å, x along a and y in the plane of a and b", "elastic constant C₁₃": "with a, b and c as the axes of 10.32, 3.51 and 15.83 Å, x along a and y in the plane of a and b", "elastic constant C₃₃": "with a, b and c as the axes of 10.32, 3.51 and 15.83 Å, x along a and y in the plane of a and b", "elastic constant C₄₄": "with a, b and c as the axes of 10.32, 3.51 and 15.83 Å, x along a and y in the plane of a and b", "elastic constant C₆₆": "with a, b and c as the axes of 10.32, 3.51 and 15.83 Å, x along a and y in the plane of a and b"}, "vCPU_hours": 415, "longest_run": "Our DFT code, r²SCANh relaxation in a fixed cell for the elastic constants (24 atoms, 15 k-points, spin-polarised, 7 steps): 64 min on 32 vCPUs (AMD EPYC)", "time_is_shared_with": ["r²SCANh, Hill's mean", "r²SCANh, Reuss's bound, as under hydrostatic pressure"], "notes_on_the_results": {"notes": ["Our DFT code strained the relaxed crystal in r²SCANh. Its largest moment is 0.08 μB. Its stresses are corrected for a coarse k-mesh by runs of r²SCAN."]}}, {"method": "r²SCANh, Hill's mean", "program": "our DFT code", "structure_from": "r²SCANh", "calculation": "small strains in a hybrid", "magnetic_order_of_its_ground_state": "ferromagnetic, too faint to trust", "caution": "Some of these results are doubtful; see the notes after them.", "values": {"bulk modulus": 31.5}, "vCPU_hours": 415, "longest_run": "Our DFT code, r²SCANh relaxation in a fixed cell for the elastic constants (24 atoms, 15 k-points, spin-polarised, 7 steps): 64 min on 32 vCPUs (AMD EPYC)", "time_is_shared_with": ["r²SCANh, Reuss's bound, as under hydrostatic pressure", "r²SCANh"], "notes_on_the_results": {"notes": ["Our DFT code strained the relaxed crystal in r²SCANh. Its largest moment is 0.08 μB. Its stresses are corrected for a coarse k-mesh by runs of r²SCAN."]}}, {"method": "r²SCANh, Reuss's bound, as under hydrostatic pressure", "program": "our DFT code", "structure_from": "r²SCANh", "calculation": "small strains in a hybrid", "magnetic_order_of_its_ground_state": "ferromagnetic, too faint to trust", "caution": "Some of these results are doubtful; see the notes after them.", "values": {"bulk modulus": 23.8}, "vCPU_hours": 415, "longest_run": "Our DFT code, r²SCANh relaxation in a fixed cell for the elastic constants (24 atoms, 15 k-points, spin-polarised, 7 steps): 64 min on 32 vCPUs (AMD EPYC)", "time_is_shared_with": ["r²SCANh, Hill's mean", "r²SCANh"], "notes_on_the_results": {"notes": ["Our DFT code strained the relaxed crystal in r²SCANh. Its largest moment is 0.08 μB. Its stresses are corrected for a coarse k-mesh by runs of r²SCAN."]}}]}, "without_a_value": [{"methods": ["small strains in a hybrid, on B3LYP in our DFT code"], "why": "It ran, and gave no value of this that we count. Its report says: There are no reliable elastic constants in B3LYP. By its stresses some strain costs next to nothing, or lowers the energy. That shows little in a magnet with next to no gap, since in our tests of HSE06 this calculation made 3 of 14 such crystals seem unstable, bcc Fe and fcc Ni among them."}], "notes_on_the_results": {"notes_on_several_methods": [{"methods": ["HSE06+D3", "HSE06+D3, Hill's mean", "HSE06+D3, Reuss's bound, as under hydrostatic pressure", "HSEsol", "HSEsol, Hill's mean", "HSEsol, Reuss's bound, as under hydrostatic pressure", "PBE0", "PBE0, Hill's mean", "PBE0, Reuss's bound, as under hydrostatic pressure", "r²SCAN0", "r²SCAN0, Hill's mean", "r²SCAN0, Reuss's bound, as under hydrostatic pressure", "r²SCANh", "r²SCANh, Hill's mean", "r²SCANh, Reuss's bound, as under hydrostatic pressure"], "note": "r²SCAN has next to no gap there, so that correction is rough."}]}}